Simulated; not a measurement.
{"formula": "Ta6CoAs2", "space_group": "P-62m", "property": "orbital make-up of the electronic states", "method": {"name": "r²SCAN, with Löwdin's projections of the states", "program": "our DFT code", "known_error": "In our tests on 61 crystals, our DFT code and VASP agreed within 0.05 eV on a centre and 1 point on a share nine times in ten, but another choice of orbitals often changes a share by 10 to 60% of itself, and typically moves a centre by 0.1 eV, or by 0.3 for an early metal's d and 0.7 for a metal's p."}, "notes": ["Our DFT code projects the states on free atoms' orbitals, made orthogonal by Löwdin's method, and our own script averages over energy, so counts and shares are approximate.", "A shell's centre is the mean energy of the middle 80% of its filled states, over all its element's atoms, and its marks are the means around their 10% and 90% points. Its count includes its share of the bonds, so a formally empty shell has one too.", "Energies are from the Fermi level, and states are counted down to −12 eV, or −17 for Ta 5d, As 4s and As 4p. A shell may have gaps between its marks, so its centre is a mean and needn't be a level. Weight in a distant band can pull a mark far out, and the centre too.", "Densities of states are of both spins, and are converged to about 5%, except beside narrow peaks and in dips. Those at the Fermi level are averaged over about 0.1 eV, so beside a steep edge they take in its tail.", "The rest of the states lies in shells that aren't named, such as most elements' outer s, or in no orbital, as between the atoms. Most metals' empty p shells aren't projected on, so their neighbours' counts and shares take in part of that weight.", "These states are calculated without spin–orbit coupling, which would split Ta 5d.", "The remaining notes are on the crystal's structure and ground state.", "r²SCAN puts the magnetic metals Cr, Fe and Co too low in energy beside many of their compounds, so one that has been made can seem unstable, most of all where that element is among its competing phases."], "values": {"filled_shells": {"Ta 5d": {"electrons_per_atom": 4.1, "centre_eV": -2.9, "lower_mark_eV": -6.1, "upper_mark_eV": -0.7}, "Co 3d": {"electrons_per_atom": 7.8, "centre_eV": -2.8, "lower_mark_eV": -4.0, "upper_mark_eV": -1.0}, "As 4s": {"electrons_per_atom": 1.4, "centre_eV": -13.17, "lower_mark_eV": -13.9, "upper_mark_eV": -9.5}, "As 4p": {"electrons_per_atom": 3.6, "centre_eV": -5.42, "lower_mark_eV": -7.4, "upper_mark_eV": -2.8}}, "states_at_the_fermi_level_per_eV_per_atom": 0.79, "mean_states_per_eV_per_atom_in_ranges_from_the_fermi_level": {"−1.5 to 0 eV": 0.6, "−0.3 to 0 eV": 0.65, "0 to 0.3 eV": 0.73, "0 to 1.5 eV": 0.73}, "shares_at_the_fermi_level_percent": {"Ta 5d": 73, "Co 3d": 15, "As 4p": 5, "As 4s": 1, "the rest": 6}, "states_at_the_fermi_level_per_eV_per_atom_of_its_element": {"Ta 5d": 0.86, "Co 3d": 1.06, "As 4s": 0.026, "As 4p": 0.19}}, "structure": {"cell": {"a": 7.01, "c": 3.454}, "sites": [["Ta", "3f", 0.4081, 0, 0], ["Ta", "3g", 0.753, 0, 0.5], ["Co", "1a", 0, 0, 0], ["As", "2d", "1/3", "2/3", 0.5]], "relaxed_in": "r²SCAN", "starting_structure": "a calculated one from the Alexandria database"}, "ground_state": {"method": "r²SCAN", "program": "our DFT code", "energy_above_hull_meV_per_atom": 98, "magnetic_order": "none"}, "notes_on_the_results": {"notes": ["Within 1.5 eV of the Fermi level the density of states, per eV and atom and averaged over about 0.1 eV, is highest (1.17) at +0.85 eV. It stays above half of that from −0.18 to +1.08 eV. Within 1.5 eV of the Fermi level it is lowest (0.35) at −0.60 eV."]}, "run_times": {"this_property": ["Our DFT code, r²SCAN single point with density of states (9 atoms, 360 k-points, 2,299-point k-mesh for the density of states): 24 s on 16 vCPUs (AMD EPYC)."]}}